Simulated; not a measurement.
{"series": "Scattering at the faces of W (bcc), with a thin quenched layer of Al2O3", "what_changes": "the face", "about": "These values are gathered from the members' own records, and the series may have further members that aren't given here. A pair of members is compared in the methods that have both. The methods disagree on it if two put it in opposite orders, each by more than any stated margin, and it's otherwise too close to tell if one is within that margin. Signs are counted likewise. A percentage is null where the mean size is within the margin. Agreement between methods doesn't show that they're right.", "quantities": [{"quantity": "drift_lost", "methods_and_checks": ["Plane-wave PAW DFT in the DFT code gave the probabilities with which the face reflects each Bloch state at the Fermi level of a half-infinite crystal into each other one. Boltzmann's equation then gave what that costs a current along the face, with the crystal's own band velocities and one mean free path for all states. Nothing is fitted. Structures were relaxed in r²SCAN (with rVV10 under a sheet), in cells about 1 nm wide, but for steps and ordered layers. A learned potential first relaxed any defects and roughness, and annealed or melted any cover that was laid at random, which may have ordered. All methods share those structures. Faces and their endings were chosen by their geometry, and not by their energies. drift_lost is 0 for a face that keeps every electron's velocity along it, and 1 for a diffuse one, and it passes 1 where electrons are turned back. One minus it is the specularity that gives a thick film the same resistivity under Fuchs' boundary condition on this crystal's own Fermi surface. That isn't the one that the free-electron formula would fit, nor the share that keeps its wavevector. The added resistivity times the thickness is for one such face on a film that is much thicker than the mean free path, and doesn't depend on that path. Both are means over the current's directions in the face, unless one is named. A point defect's cross-section is the rise in drift_lost over the flat bare face's, times the area for each defect. The atoms are frozen. Left out are roughness on scales beyond the cell, any conduction by surface states or by a covering layer itself, collisions while an electron lingers at the face, and a thin film's own quantised bands. This method missed its lab check. The main method differed from 14 measured rises in resistivity of thin single-crystal films, of 6 elemental metals, by a factor of 1.8 on average (all too low), with a guessed roughness or cover and the other face diffuse. In the one magnet it was over fourfold too low. It differed from 12 measured effects of covering or roughening a face by a factor of 2.0 on average, and on differences between one metal's covers did hardly better than predicting none. Nearly all of those measurements are from one laboratory. No compound has a firm check. Earlier calculations of scattering at faces missed too. For adsorbates in eight small cells, a cutoff of 570 eV, a thicker slab and a denser self-consistent mesh each moved drift_lost by at most 1.5%, four times the summed k-points by at most 3% (but one bare face's by 7%), and a deeper and finer relaxation by at most 6%. Cells 1.5 times as wide moved it by at most 3% for four rough faces and by +13% for an oxidised one, and raised four lone adsorbates' cross-sections by 0 to 23%. A smearing of 0.2 eV can itself change a face's reflections. Quantum wave packets, in tight-binding models fitted to DFT, were run on wide unrelaxed films 4 to 10 nm thick, with a lifetime of 15 fs. Their rise over the bulk's resistivity was the following multiple of this model's for the same finite film: 1.07 to 1.4 for rough Cu(111) and Cu(100), 1.4 to 1.6 for rough Rh(111), 1.6 to 2.4 for rough Mo(100), 0.8 to 0.9 for flat Cu(111), 1.2 to 1.3 for flat Rh(111), and 1.6 to 1.9 for flat Mo(100). On flat Cu(100) they gave a rise of 2 to 4%, where this model gives under 0.5%."], "members": [{"member": "W(110)", "r²SCAN": 0.527, "PBEsol": 0.553, "LAK": 0.492, "PBEsol+SOC": 0.57}, {"member": "W(100)", "note": "In this cell the flat bare face is reconstructed, with its outermost atoms 0.27 Å rms off the crystal's period. It may differ in another cell or when warm.", "r²SCAN": 0.814, "PBEsol": 0.82, "LAK": 0.838, "PBEsol+SOC": 0.774}], "agreement": {"margin": 0.02, "all methods": {"on_each_member's_sign": {"agree": 2, "disagree": 0}, "on_each_pair's_order": {"agree": 1, "disagree": 0}}, "PBEsol against r²SCAN": {"on_each_member's_sign": {"agree": 2, "disagree": 0}, "on_each_pair's_order": {"agree": 1, "disagree": 0}, "mean_difference": 0.016, "mean_absolute_difference_as_percent_of_the_mean_size": 2.4, "mean_absolute_difference_in_changes_between_members_as_percent_of_their_mean_size": 7.0}, "LAK against r²SCAN": {"on_each_member's_sign": {"agree": 2, "disagree": 0}, "on_each_pair's_order": {"agree": 1, "disagree": 0}, "mean_difference": -0.0055, "mean_absolute_difference_as_percent_of_the_mean_size": 4.4, "mean_absolute_difference_in_changes_between_members_as_percent_of_their_mean_size": 20.6}, "PBEsol+SOC against r²SCAN": {"on_each_member's_sign": {"agree": 2, "disagree": 0}, "on_each_pair's_order": {"agree": 1, "disagree": 0}, "mean_difference": 0.0015, "mean_absolute_difference_as_percent_of_the_mean_size": 6.2, "mean_absolute_difference_in_changes_between_members_as_percent_of_their_mean_size": 28.9}}}, {"quantity": "one face's added resistivity times the film's thickness, in µΩ cm nm", "methods_and_checks": ["Plane-wave PAW DFT in the DFT code gave the probabilities with which the face reflects each Bloch state at the Fermi level of a half-infinite crystal into each other one. Boltzmann's equation then gave what that costs a current along the face, with the crystal's own band velocities and one mean free path for all states. Nothing is fitted. Structures were relaxed in r²SCAN (with rVV10 under a sheet), in cells about 1 nm wide, but for steps and ordered layers. A learned potential first relaxed any defects and roughness, and annealed or melted any cover that was laid at random, which may have ordered. All methods share those structures. Faces and their endings were chosen by their geometry, and not by their energies. drift_lost is 0 for a face that keeps every electron's velocity along it, and 1 for a diffuse one, and it passes 1 where electrons are turned back. One minus it is the specularity that gives a thick film the same resistivity under Fuchs' boundary condition on this crystal's own Fermi surface. That isn't the one that the free-electron formula would fit, nor the share that keeps its wavevector. The added resistivity times the thickness is for one such face on a film that is much thicker than the mean free path, and doesn't depend on that path. Both are means over the current's directions in the face, unless one is named. A point defect's cross-section is the rise in drift_lost over the flat bare face's, times the area for each defect. The atoms are frozen. Left out are roughness on scales beyond the cell, any conduction by surface states or by a covering layer itself, collisions while an electron lingers at the face, and a thin film's own quantised bands. This method missed its lab check. The main method differed from 14 measured rises in resistivity of thin single-crystal films, of 6 elemental metals, by a factor of 1.8 on average (all too low), with a guessed roughness or cover and the other face diffuse. In the one magnet it was over fourfold too low. It differed from 12 measured effects of covering or roughening a face by a factor of 2.0 on average, and on differences between one metal's covers did hardly better than predicting none. Nearly all of those measurements are from one laboratory. No compound has a firm check. Earlier calculations of scattering at faces missed too. For adsorbates in eight small cells, a cutoff of 570 eV, a thicker slab and a denser self-consistent mesh each moved drift_lost by at most 1.5%, four times the summed k-points by at most 3% (but one bare face's by 7%), and a deeper and finer relaxation by at most 6%. Cells 1.5 times as wide moved it by at most 3% for four rough faces and by +13% for an oxidised one, and raised four lone adsorbates' cross-sections by 0 to 23%. A smearing of 0.2 eV can itself change a face's reflections. Quantum wave packets, in tight-binding models fitted to DFT, were run on wide unrelaxed films 4 to 10 nm thick, with a lifetime of 15 fs. Their rise over the bulk's resistivity was the following multiple of this model's for the same finite film: 1.07 to 1.4 for rough Cu(111) and Cu(100), 1.4 to 1.6 for rough Rh(111), 1.6 to 2.4 for rough Mo(100), 0.8 to 0.9 for flat Cu(111), 1.2 to 1.3 for flat Rh(111), and 1.6 to 1.9 for flat Mo(100). On flat Cu(100) they gave a rise of 2 to 4%, where this model gives under 0.5%."], "members": [{"member": "W(110)", "r²SCAN": 7.66, "PBEsol": 7.43, "LAK": 8.03, "PBEsol+SOC": 8.99}, {"member": "W(100)", "note": "In this cell the flat bare face is reconstructed, with its outermost atoms 0.27 Å rms off the crystal's period. It may differ in another cell or when warm.", "r²SCAN": 15.83, "PBEsol": 14.2, "LAK": 19.22, "PBEsol+SOC": 15.63}], "agreement": {"margin": 0.3, "all methods": {"on_each_member's_sign": {"agree": 2, "disagree": 0}, "on_each_pair's_order": {"agree": 1, "disagree": 0}}, "PBEsol against r²SCAN": {"on_each_member's_sign": {"agree": 2, "disagree": 0}, "on_each_pair's_order": {"agree": 1, "disagree": 0}, "mean_difference": -0.93, "mean_absolute_difference_as_percent_of_the_mean_size": 7.9, "mean_absolute_difference_in_changes_between_members_as_percent_of_their_mean_size": 17.1}, "LAK against r²SCAN": {"on_each_member's_sign": {"agree": 2, "disagree": 0}, "on_each_pair's_order": {"agree": 1, "disagree": 0}, "mean_difference": 1.88, "mean_absolute_difference_as_percent_of_the_mean_size": 16.0, "mean_absolute_difference_in_changes_between_members_as_percent_of_their_mean_size": 37.0}, "PBEsol+SOC against r²SCAN": {"on_each_member's_sign": {"agree": 2, "disagree": 0}, "on_each_pair's_order": {"agree": 1, "disagree": 0}, "mean_difference": 0.565, "mean_absolute_difference_as_percent_of_the_mean_size": 6.5, "mean_absolute_difference_in_changes_between_members_as_percent_of_their_mean_size": 18.7}}}]}